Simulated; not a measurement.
{"formula": "C10H8CdCl2N2", "space_group": "C2/c", "property": "Bader charges", "method": {"name": "r²SCAN+rVV10, with Bader's analysis of the density", "program": "our DFT code", "known_error": "In our tests on over 100 crystals, our DFT code's and VASP's mean charges of an element differed by 0.01 e in the median, and by about 0.3 e at most, in perchlorates, where our DFT code's match a calculation with all the electrons."}, "notes": ["Sites are numbered by element in the order of the structure's list, and are given only where an element's atoms differ by 0.05 e or more.", "A Bader charge is not an oxidation state: in a salt it's usually smaller, and in an alloy it also counts how the atoms share the space.", "Our own script averages the atoms' charges, and gives any maximum of the density on a bond between two like atoms of a non-metal or metalloid to those atoms.", "The remaining notes are on the crystal's structure and ground state.", "The gap in r²SCAN+rVV10 is typically 20 to 30% too narrow, by our tests."], "structure": {"cell": {"a": 16.997, "b": 9.243, "c": 7.008, "beta": 108.8}, "sites": [["N", "8f", 0.0759, 0.1992, 0.393], ["H", "8f", 0.06, 0.1622, 0.8339], ["H", "8f", 0.1754, 0.3131, 0.5744], ["H", "8f", 0.2023, 0.1497, 0.0667], ["H", "8f", 0.2355, 0.4075, 0.3079], ["Cd", "4e", 0, 0.4075, 0.25], ["C", "8f", 0.0426, 0.0701, 0.3233], ["C", "8f", 0.0868, 0.0577, 0.8868], ["C", "8f", 0.1531, 0.2054, 0.5221], ["C", "8f", 0.1674, 0.0506, 0.0187], ["C", "8f", 0.2019, 0.0832, 0.5873], ["Cl", "8f", 0.0968, 0.4194, 0.0073]], "relaxed_in": "r²SCAN+rVV10", "starting_structure": "a measured one from the Crystallography Open Database"}, "values": {"mean_charges_e": {"N": -1.33, "H": 0.1, "Cd": 1.24, "C": 0.2, "Cl": -0.69}, "charges_of_unlike_sites_e": {"C1": 0.54, "C2": -0.02, "C3": 0.54, "C4": -0.02, "C5": -0.03}, "mean_basin_volumes_Å3": {"N": 13.8, "H": 6.4, "Cd": 15.9, "C": 10.0, "Cl": 32.5}}, "ground_state": {"method": "r²SCAN+rVV10", "program": "our DFT code", "energy_above_hull_meV_per_atom": 192, "magnetic_order": "none"}, "run_times": {"this_property": ["Our DFT code, r²SCAN+rVV10 single point with Bader charges (46 atoms, 80 k-points): 25 s on 16 vCPUs (AMD EPYC)."]}}